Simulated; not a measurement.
{"formula": "Ni3Ga", "space_group": "I4/mmm", "property": "relaxed structure and formation energy", "method": {"name": "r²SCAN", "program": "dft", "known_error": "On magnetic metals in our tests, it missed measured formation enthalpies by 0.08 eV per atom and volumes by 2% on average. Its competing phases and elements may have used any of our builds. Put on one zero, their energies agreed within 0.13 meV per atom in nine of ten, but about one magnetic run in fifty ended in another state."}, "notes": ["A learned potential took the relaxation's first steps, and DFT finished it. No distortion of lower symmetry was looked for, except any that an order of spins or orbitals brings, so the crystal may be unstable against one.", "The hull is built from a list of measured and predicted phases of these elements, in the same method. Most of those were relaxed by a learned potential and then loosely by DFT, which in a few left the potential's cell as it was.", "In our tests the cohesive energies of 22 transition metals missed by 0.4 eV per atom on average, and a compound carries its elements' errors in proportion.", "The states at the Fermi level are averaged over about 0.1 eV.", "A label such as Ni1 counts that element's sites, in the structure's order.", "The formation energy is relative to ferromagnetic fcc Ni and α-Ga.", "The relaxed crystal is itself among the listed phases, one from the Materials Project."], "caution": "Some of these results are doubtful; see the notes after them.", "structure": {"cell": {"a": 3.611, "c": 6.799}, "sites": [["Ni", "2a", 0, 0, 0], ["Ni", "4d", 0, 0.5, 0.25], ["Ga", "2b", 0, 0, 0.5]], "relaxed_in": "r²SCAN", "before_relaxation": {"source": "a calculated one from the Alexandria database", "space_group": "I4/mmm", "cell": {"a": 3.692, "c": 6.744}, "sites": [["Ni", "2a", 0, 0, 0], ["Ni", "4d", 0, 0.5, 0.25], ["Ga", "2b", 0, 0, 0.5]]}}, "values": {"formation_energy_eV_per_atom": -0.246, "energy_above_hull_meV_per_atom": 31, "cohesive_energy_eV_per_atom": 4.45, "band_gap_eV": 0.0, "states_at_fermi_level_per_eV_per_atom": 1.34, "unenhanced_sommerfeld_coefficient_mJ_per_K2_per_mol_of_atoms": 3.17, "density_g_per_cm3": 9.21, "volume_Å3_per_atom": 11.09, "magnetic_order": "ferromagnetic", "kind_of_order_is_decided_in_this_method": false, "net_moment_μB_per_formula_unit": 0.78, "dimensions_of_bonding": 3, "is_polar": false, "nearest_neighbours_Å": {"Ni–Ga": 2.48, "Ni–Ni": 2.48}, "neighbours": {"Ni1": "8 Ni at 2.48 Å and 4 Ga at 2.55 Å [cuboctahedron]", "Ni2": "8 Ni (4 at 2.48 and 4 at 2.55 Å) and 4 Ga at 2.48 Å [cuboctahedron]", "Ga": "12 Ni (8 at 2.48 and 4 at 2.55 Å) [cuboctahedron]"}, "shortest_distances_of_other_pairs_Å": {"Ga–Ga": 3.61}, "lowest_mixture_of_other_formulas": [{"formula": "Ni5Ga2", "space_group": "Pnma", "share_of_atoms": 0.875, "formation_energy_eV_per_atom": -0.291, "structure_is_by_analogy": true}, {"formula": "Ni", "share_of_atoms": 0.125}], "energy_above_that_mixture_meV_per_atom": 8}, "measured": ["Measured on Ni3Ga (Cu3Au type, Pm-3m): Sommerfeld coefficient 6 mJ/(K²·mol of atoms).", "Measured on Ni3Ga (Cu3Au type, Pm-3m): band gap 0 eV (a metal, no gap).", "Measured on Ni3Ga (Pm-3m): saturation moment per atom 0.029 μB (doped with 0.1 at.% Fe; printed per Fe atom, magnetization)."], "notes_on_the_results": {"notes": ["Another state ties with parallel spins, which are shown by convention.", "The crystal lies 31 meV per atom above another structure of this formula, one from the Materials Project in space group Pm-3m. That structure has a formation energy of −0.278 eV per atom and 11.1 Å³ per atom, and is listed with 4 atoms in its primitive cell. On its own mesh of k-points, that structure's gap is zero in r²SCAN. The Materials Project or the COD lists a sample in that space group.", "The magnetic order is undecided, since the lowest states are too close to rank with confidence. DFT often gives a metal weak moments that the real one lacks, so this one's may not be real."]}, "run_times": {"relaxation_and_ground_state": ["The learned potential PET-OMat, first guess at the structure, which DFT may not use (4 atoms): 10 s on 4 vCPUs (AMD EPYC).", "r²SCAN single point, 10 runs: from 7 s (4 atoms, 200 k-points, spin-polarised) to 20 s (8 atoms, 432 k-points, spin-polarised, light settings) on 4 vCPUs (AMD EPYC), summing to 1.9 min.", "r²SCAN single point, 4 runs (8 atoms, spin-polarised): from 7 s (500 k-points, light settings) to 36 s (2,400 k-points) on 16 vCPUs (AMD EPYC), summing to 60 s.", "r²SCAN relaxation (4 atoms, 800 k-points, spin-polarised, 5 steps): 13 s on 4 vCPUs (AMD EPYC).", "r²SCAN relaxation, 3 runs (spin-polarised): from 12 s (8 atoms, 450 k-points, 6 steps) to 41 s (8 atoms, 2,400 k-points, 5 steps) on 16 vCPUs (AMD EPYC), summing to 68 s.", "r²SCAN single point with band energies (4 atoms, 4,800 k-points, bands at 399 k-points, spin-polarised): 11 s on 16 vCPUs (AMD EPYC).", "Together these used 46 vCPU-minutes."]}}